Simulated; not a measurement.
{"formula": "Sr2BiFeO5", "space_group": "Cmc2_1", "property": "magnetic ordering temperature, exchange couplings and magnons", "method": {"name": "r²SCAN linear response, with a classical Monte Carlo", "program": "The DFT code and UppASD 6.0.2"}, "notes": ["The spins are turned slightly, with all the electrons free to relax, and the energy is mapped on E = −Σ J e·e over pairs of unit vectors, so a positive J favours parallel spins.", "The magnons are from linear spin-wave theory without anisotropy.", "The response leaves out the U with which the crystal was relaxed.", "The Curie–Weiss temperature is much rougher than an ordering temperature, and can have the wrong sign where couplings compete.", "A coupling's neighbours are the number of such pairs that an atom of its first site has, on average.", "With the same couplings, quantum spins S would have mean-field and Curie–Weiss temperatures (S + 1)/S times as large as these classical ones.", "An element's sites are numbered as they come in the structure.", "The values leave out spin–orbit coupling.", "The remaining notes are on the crystal's structure and ground state.", "In our tests on oxides, the gap in r²SCAN with a U missed measured ones by 0.5 eV on average, and was about as often too wide as too narrow.", "r²SCAN+U can choose the wrong magnetic order, or give one to a crystal that really has none."], "caution": "Some of these results are doubtful; see the notes after them.", "structure": {"cell": {"a": 3.505, "b": 13.879, "c": 11.608}, "sites": [["Sr", "4a", 0, 0.0863, 0], ["Sr", "4a", 0, 0.1598, 0.3062], ["Bi", "4a", 0, 0.1955, 0.5839], ["Fe", "4a", 0, 0.4617, 0.243], ["O", "4a", 0, 0.0051, 0.6862], ["O", "4a", 0, 0.2621, 0.9541], ["O", "4a", 0, 0.3266, 0.2209], ["O", "4a", 0, 0.3377, 0.6413], ["O", "4a", 0, 0.4918, 0.8919]], "relaxed_in": "r²SCAN+U (U = 2.5 eV on Fe)", "starting_structure": "a calculated one from the Alexandria database"}, "values": {"neel_temperature_K": null, "mean_field_temperature_K": 566, "curie_weiss_temperature_K": -561, "model_keeps_the_order": true, "magnon_bandwidth_meV": 61, "fastest_magnon_speed_km_per_s": 32, "slowest_magnon_speed_km_per_s": 0.09, "mean_spins_with_what_they_induce_μB": {"Fe": 4.85}, "chief_couplings": [{"pair": "Fe–Fe", "distance_Å": 3.51, "neighbours": 2, "spins": "opposed", "J_meV": -72.0}, {"pair": "Fe–Fe", "distance_Å": 5.9, "neighbours": 2, "spins": "opposed", "J_meV": -0.8}, {"pair": "Fe–Fe", "distance_Å": 7.01, "neighbours": 2, "spins": "parallel", "J_meV": 0.44}, {"pair": "Fe–Fe", "distance_Å": 10.04, "neighbours": 4, "spins": "half opposed", "J_meV": -0.02}]}, "ground_state": {"method": "r²SCAN+U", "program": "dft", "energy_above_hull_meV_per_atom": 78, "magnetic_order": "antiferromagnetic"}, "notes_on_the_results": {"notes": ["In this calculation it is an insulator. The moments on O3 (0.22 μB) and O5 (0.29 μB) count as induced, and not as spins. Induced moments are by Hirshfeld's partitioning.", "All of one atom's couplings add up to: Fe +146 meV. In such a sum each counts as positive where it favours this order. The model fades them out between 7 and 14 Å, and each sum is of the faded ones, though the chief couplings are given whole. In the model, parallel spins lie 146 meV per spin above this order, with the structure held.", "In the model this order is stable against every small turn, so no spiral, canting or other order lies lower.", "In a classical Monte Carlo (UppASD) it orders at 59 K, against 566 K in mean field. Its couplings of over a twentieth of the strongest join the spins only into chains. The Monte Carlo's figure then rests on what little holds the order together, and on the shape of the sample that was simulated, so it isn't given as a value. Whether and where the real crystal orders would also depend on quantum fluctuations and on the anisotropy, which is left out.", "The response is on a k-mesh of 32 points, with a smearing of 0.05 eV.", "For Cr, Mn, Fe and Ni, r²SCAN's couplings are usually too strong (judging by Alaei et al., arXiv:2504.15764). Classical spins order too low, which partly hides that in the temperature."]}, "run_times": {"this_property": ["r²SCAN single point (36 atoms, 36 k-points, spin-polarised, light settings): 21 s on 16 vCPUs (AMD EPYC).", "r²SCAN single point with exchange couplings (36 atoms, 32 k-points, spin-polarised): 11 min on 16 vCPUs (Intel Xeon).", "UppASD, classical Heisenberg Monte Carlo temperature scan with the model's ground state and spin waves (4 spins and 152 couplings per cell, supercells of some thousands of spins): 2.2 min on 2 vCPUs (AMD EPYC).", "Together these used 3.2 vCPU-hours."]}}